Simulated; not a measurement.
{"property": "adsorption energy", "adsorbate": "ethylenediamine", "adsorbate_name": "ethylenediamine", "adsorbate_formula": "C2H8N2", "surface": "bare Cu(111)", "series": ["Adsorption of ethylenediamine on the metals, nitrides and oxides that meet in selective deposition, changing the surface"], "definition": "The energy of the slab with one adsorbate, less those of the relaxed clean slab and the free adsorbate, so that a negative one means binding. It has no zero-point, thermal or spin–orbit term.", "method": "Plane-wave PAW DFT, with a dipole correction and Gaussian smearing of 0.2 eV, extrapolated to none. r²SCAN+rVV10 relaxed the slabs at a cutoff of 570 eV with a shifted 2×2 mesh, and their energies are single points with a shifted 4×4 mesh. rev-vdW-DF2 and vdW-DF2 each relaxed the lowest structure and its references again, with no search of its own (so a looser form may be lower in it) and with the slab scaled to its own lattice, at 510 eV (570 for vdW-DF2). The free adsorbate is in a box, at Γ with 0.01 eV of smearing, relaxed from a conformer that the learned potential OrbMol chose. The DFT code's cutoffs are the middle of a smooth edge, and its single points have its search for lower electronic states. The slab's runs have no spin.", "slab": "The slab was cut from the bulk crystal, with 4 atomic layers. The lowest 2 are held at the bulk's places. Its cell has 64 Cu, and one adsorbate on one side, which is 1.14 per nm².", "search": "The learned potential PET-MAD with D3 and another learned potential proposed poses from 240 starts and 48 further moves. DFT took a few steps in 10 trials, and went on to relax 2. The search was for the whole molecule, and didn't look for its reactions, whose products may lie much lower. Starts were put in contact, so a barrier may lie between the gas and a structure here.", "known_errors": "Against 16 measured energies of NH₃ and small organic molecules on Cu, Ag, Au and Pt, r²SCAN+rVV10 failed our check. It missed them by 0.22 eV on average (31% of their mean), always binding too strongly, and changes between like cases by 0.22 eV (42%). The other methods' errors in the energies were 11% in rev-vdW-DF2, 34% in vdW-DF2 and 55% in RPBE (4 cases). Against the RPA on its own structures, on Cu, Ru, Mo and TiN, r²SCAN+rVV10 bound molecules more strongly by 0.42 eV on average (44%, in 38 cases), and atoms and radicals by 0.45 eV (12%, in 17). rev-vdW-DF2 did so by 21% and 13%. In 70 random cases, two searches that were at least as thorough as this one differed by over 0.05 eV in five (by up to 1.2 eV, or about 50%), and in a sixth only one of them found a minimum with the molecule whole. So a lower structure is missed in a few per cent or more. In 25 cases, 1.3 to 2 times the area moved the energy by 0.02 eV on average (1%), and 0.19 at most. On ten metallic faces two more held layers moved CO's and O's energies by 0.06 eV on average (2%), and by 0.13 at most.", "adsorption_energy_eV": {"r²SCAN+rVV10": -1.44, "rev-vdW-DF2": -1.19, "vdW-DF2": -0.8}, "agreement": "The 3 functionals agree on the sign. They span 0.64 eV, or 44% of r²SCAN+rVV10's value.", "log10_of_the_desorption_rate_per_s": {"about": "Only an estimate, which takes the binding energy for the barrier. Its prefactor of 1e16 per second is assumed, and could be off by two or three powers of ten. Each 0.1 eV of error in the energy is about another, and r²SCAN+rVV10 mostly binds too strongly, so the true rate is probably higher, and may lie outside the range. A reaction may come first.", "150 °C": {"r²SCAN+rVV10": -1, "range_over_the_functionals": [-1, 6]}, "300 °C": {"r²SCAN+rVV10": 3, "range_over_the_functionals": [3, 9]}}, "in_r²SCAN+rVV10": {"geometry": {"about": "A bond here is a distance within 0.4 Å of the sum of two covalent radii, or 0.3 Å with H.", "binding": "2 of its N are each bonded to 1 Cu of the surface.", "bonds_to_the_surface": {"adsorbate N (which had bonds to 1 C and 2 H) to surface Cu": {"ang": [2.11, 2.11], "bond_index_ICOBI": [0.18, 0.18]}}, "height_of_its_lowest_N_over_the_outermost_Cu_ang": 2.22, "its_most_changed_bonds_free_and_adsorbed_ang": {"C–N": [[1.458, 1.472], [1.466, 1.472]]}, "largest_move_in_the_slab_but_for_H_ang": {"Cu": 0.14}, "shortest_distance_to_its_periodic_images_ang": 5.34}, "parts_of_the_energy_eV": {"straining_the_slab": 0.13, "straining_the_adsorbate": 0.23, "between_its_periodic_images_without_the_slab": 0.01, "joining_the_two_in_those_shapes": -1.81}, "rVV10's_term_within_the_whole_eV": -0.42, "bader_charges_e": {"net_on_the_adsorbate's_atoms": 0.15, "at_its_closest_bonds_before_and_after": {"adsorbate N (which had bonds to 1 C and 2 H)": [-1.05, -1.06], "surface Cu": [-0.03, 0.16]}}, "dipole_of_the_free_adsorbate_debye": 1.89, "work_function_clean_and_covered_eV": [4.93, 3.07], "d_band_centre_of_the_clean_site_from_the_fermi_level_eV": {"Cu": -2.6}, "other_relaxed_structures": [{"binding": "2 of its N are each bonded to 1 Cu of the surface.", "closest_bonds": ["adsorbate N (which had bonds to 1 C and 2 H) to surface Cu, 2.12 Å", "adsorbate N (which had bonds to 1 C and 2 H) to surface Cu, 2.15 Å"], "energy_from_the_same_zero_eV": -1.36}], "structure": {"about": "In Å, from the slab's nearest atom, with z along the outward normal.", "cell_ang": [[10.07, 0.0, 0.0], [-5.035, 8.721, 0.0], [0.0, 0.0, 27.0]], "adsorbate": ["N 1.43 -2.50 2.09", "C 1.30 -1.44 3.09", "C -0.08 -0.80 3.08", "N -0.18 0.28 2.08", "H 2.36 -2.91 2.14", "H 0.78 -3.26 2.29", "H 1.50 -1.83 4.09", "H 2.07 -0.69 2.87", "H -0.30 -0.42 4.08", "H -0.84 -1.55 2.83", "H -1.11 0.70 2.13", "H 0.48 1.03 2.31"], "nearest_atoms_of_the_slab": ["Cu 0.00 0.00 0.00", "Cu 1.28 -2.21 0.00", "Cu -1.27 2.20 -0.19", "Cu 2.54 -4.40 -0.19", "Cu -2.54 -0.02 -0.17", "Cu 3.81 -2.20 -0.17", "Cu -0.01 -4.40 -0.18", "Cu 1.27 2.20 -0.17", "Cu -1.29 -2.22 -0.16", "Cu 2.55 0.00 -0.17", "Cu -3.77 2.16 -0.14", "Cu 5.04 -4.37 -0.13"]}}, "as_the_other_functionals_relaxed_it": {"rev-vdW-DF2": {"lattice_longer_by_percent": 1.3, "bond_from_its_N_to_Cu_ang": 2.14}, "vdW-DF2": {"lattice_longer_by_percent": 5.4, "bond_from_its_N_to_Cu_ang": 2.27}}, "orbital_levels_from_the_vacuum_eV": {"about": "An empty level within 1.2 eV of the vacuum is left out.", "r²SCAN+rVV10": {"free_adsorbate": {"highest_filled": -5.43}}}, "runs_below": "They are those on the slab with its adsorbate, and any that ran out of memory. The references' had like inputs, and are left out with their warnings. The first steps were stopped after six on purpose, which the DFT code can call a failure.", "run_times": ["relaxations with a learned potential, and not DFT (76 atoms): 29 s on one shared H100.", "search for poses with the learned potential PET-MAD-S 1.6.0 and D3 (76 atoms): 734 s on 16 vCPUs (Intel Xeon).", "r²SCAN+rVV10 first steps from several poses in the DFT code, 3 runs (76 atoms): 831 to 908 s each on 8 vCPUs (AMD EPYC, Intel Xeon).", "r²SCAN+rVV10 relaxation (76 atoms): 87 s on 8 vCPUs (AMD EPYC).", "r²SCAN+rVV10 single point, 2 runs (76 atoms): 354 to 785 s each on 16 vCPUs (AMD EPYC).", "rev-vdW-DF2 relaxation (76 atoms): 190 s on 8 vCPUs (AMD EPYC).", "rev-vdW-DF2 single point (76 atoms): 98 s on 16 vCPUs (AMD EPYC).", "vdW-DF2 relaxation (76 atoms): 333 s on 8 vCPUs (AMD EPYC).", "vdW-DF2 single point (76 atoms): 120 s on 16 vCPUs (AMD EPYC)."]}